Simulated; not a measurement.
{"formula": "Tl2PbMgO6", "space_group": "R3", "property": "electric field gradients and quadrupole couplings", "method": {"name": "r²SCAN", "program": "dft", "known_error": "In our tests on 74 crystals, 83 quadrupole couplings of various elements lay typically 10% from the measured ones, and within 25% four times in five, though small ones can be far off."}, "notes": ["The gradients are for atoms at rest. Vzz is the tensor's principal value of largest size. A coupling is the size of eQVzz/h, for the isotope's tabulated quadrupole moment Q (Stone, IAEA, INDC(NDS)-0833, 2021). A site's number counts its element's sites in the structure's order.", "Spin–orbit coupling is left out, which can move the gradients at and beside Tl and Pb. In our tests it moved some heavy elements' by next to nothing, and Bi's in Bi₂Se₃ by over half.", "We haven't compared a gradient at Tl1, Tl2 and Pb with measurement, so the known error doesn't cover it."], "caution": "Some of these results are doubtful; see the notes after them.", "structure": {"cell": {"a": 5.595, "c": 14.542}, "sites": [["Tl", "3a", 0, 0, 0], ["Tl", "3a", 0, 0, 0.4967], ["Pb", "3a", 0, 0, 0.2202], ["Mg", "3a", 0, 0, 0.7195], ["O", "9b", 0.0499, 0.3524, 0.786], ["O", "9b", 0.0558, 0.6909, 0.2884]], "relaxed_in": "r²SCAN", "starting_structure": "a calculated one from the Alexandria database"}, "values": {"sites": {"Tl1": {"Vzz_1e21_V_per_m2": 19.3, "asymmetry": 0.0}, "Tl2": {"Vzz_1e21_V_per_m2": 23.7, "asymmetry": 0.0}, "Pb": {"Vzz_1e21_V_per_m2": 5.09, "asymmetry": 0.0}, "Mg": {"Vzz_1e21_V_per_m2": 0.28, "asymmetry": 0.0, "Vzz_axis": "along c", "isotope": "25Mg", "quadrupole_coupling_size_MHz": 1.34, "highest_NQR_line_MHz": 0.402}, "O1": {"Vzz_1e21_V_per_m2": -5.7, "asymmetry": 0.77, "isotope": "17O", "quadrupole_coupling_size_MHz": 3.53, "highest_NQR_line_MHz": 0.97}, "O2": {"Vzz_1e21_V_per_m2": -7.22, "asymmetry": 0.82, "isotope": "17O", "quadrupole_coupling_size_MHz": 4.47, "highest_NQR_line_MHz": 1.22}}}, "ground_state": {"method": "r²SCAN", "program": "dft", "energy_above_hull_meV_per_atom": 22, "magnetic_order": "none"}, "notes_on_the_results": {"notes": ["Where the asymmetry is near 1, Vzz's sign and axis say little.", "The remaining notes are on the crystal's structure and ground state.", "In r²SCAN, a gap as narrow as this crystal's is often half the real one, or less."]}, "run_times": {"this_property": ["r²SCAN single point with electric field gradients (10 atoms, 7×7×7 k-mesh): 24 s on 4 vCPUs (Intel Xeon)."]}}